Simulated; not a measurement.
{"formula": "Ti", "space_group": "P6_3/mmc", "property": "phonon spectrum", "method": {"name": "harmonic phonons by finite displacements in r²SCAN", "program": "The DFT code for the forces and phonopy 4.13 for the interpolation, with our own scripts for the force constants and sums", "known_error": "In our tests on crystals that r²SCAN makes metals without moments, the entropy at 298 K was typically 2% from the measured one and at worst 13% too low (13 crystals), the highest optical frequency at Γ, without any longitudinal shift, typically 4% and at worst 14% (14), and the zone's boundary wasn't tested."}, "notes": ["The force constants are from frozen waves at 12 distinct wavevectors, on a superlattice that is at least 11 Å across.", "The electrons are smeared by 0.15 eV, which weakens any anomaly that comes from the Fermi surface.", "The sums over the modes are given whether or not the crystal survives to each temperature, and leave out anharmonicity, thermal expansion and the electrons' part.", "The k-points can move a metal's low modes far: in our tests a denser mesh raised one by half in one metal, and made a large imaginary one real in another.", "An instability that the Fermi surface causes between the calculated wavevectors could be missed, as could a weak one to a uniform strain.", "The Debye temperature is that of a Debye spectrum with the same mean frequency, and can lie far from the usual one, which rests on the sound waves.", "The dispersion's lines are in the reciprocal axes of the conventional cell, and run from Γ up to the wave that doubles the primitive cell. A point with * is interpolated, which is least sure for the lowest branches, and can make a real mode imaginary.", "The remaining notes are on the crystal's structure and ground state.", "A real form can lie above another if it is made at high pressure or temperature. DFT can also misrank two forms, as r²SCAN puts rutile above anatase, and hcp Co above bcc."], "caution": "The crystal's structure or ground state is in some doubt; see the notes after the results.", "structure": {"cell": {"a": 2.936, "c": 4.638}, "sites": [["Ti", "2c", "1/3", "2/3", 0.25]], "relaxed_in": "r²SCAN", "starting_structure": "a measured one from the Crystallography Open Database"}, "values": {"has_imaginary_modes": false, "highest_frequency_cm-1": 292, "optical_frequencies_at_gamma_cm-1": [145, 145, 173], "frequencies_at_zone_boundary_cm-1": {"A": [103, 103, 103, 103, 193, 193], "M": [111, 120, 216, 241, 252, 262], "L": [184, 184, 191, 191, 286, 286]}, "dispersion_cm-1": {"(ζ, 0, 0)": {"ζ = 0": [0, 0, 0, 145, 145, 173], "ζ = 1/8*": [53, 55, 100, 168, 178, 185], "ζ = 1/4": [89, 97, 184, 190, 208, 237], "ζ = 3/8*": [106, 117, 207, 234, 235, 259], "ζ = 1/2": [111, 120, 216, 241, 252, 262]}, "(ζ, ζ, 0)": {"ζ = 0": [0, 0, 0, 145, 145, 173], "ζ = 1/6*": [108, 139, 168, 193, 237, 240], "ζ = 1/4": [139, 185, 190, 196, 246, 279], "ζ = 1/3*": [172, 172, 198, 198, 242, 292], "ζ = 1/2": [111, 120, 216, 241, 252, 262]}, "(0, 0, ζ)": {"ζ = 0": [0, 0, 0, 145, 145, 173], "ζ = 1/8*": [29, 29, 57, 141, 141, 181], "ζ = 1/4": [57, 57, 113, 132, 132, 195], "ζ = 3/8*": [82, 82, 119, 119, 161, 203], "ζ = 1/2": [103, 103, 103, 103, 193, 193]}}, "density_of_states": {"bin_width_cm-1": 20, "percent_of_modes": [0, 0, 1, 2, 4, 10, 9, 8, 7, 11, 11, 11, 14, 10, 2]}, "mean_frequency_cm-1": 190, "debye_temperature_of_the_mean_frequency_K": 365, "widest_gap_cm-1": 0, "zero_point_energy_meV_per_atom": 35.4, "vibrational_free_energy_meV_per_atom": {"50 K": 35, "100 K": 33, "200 K": 18, "298 K": -8, "600 K": -129, "1000 K": -349}, "vibrational_entropy_J_per_K_mol_atoms": {"50 K": 1.7, "100 K": 8.1, "200 K": 20.6, "298 K": 29.5, "600 K": 46.2, "1000 K": 58.8}, "isochoric_heat_capacity_J_per_K_mol_atoms": {"50 K": 4.8, "100 K": 14.0, "200 K": 21.2, "298 K": 23.1, "600 K": 24.5, "1000 K": 24.8}, "isochoric_specific_heat_at_298_K_J_per_g_K": 0.483, "mean_on_site_force_constant_N_per_m": {"Ti": 112}, "rms_displacement_along_one_axis_at_298_K_Å": {"Ti": 0.082}, "rms_displacement_along_one_axis_at_0_K_Å": {"Ti": 0.046}, "rms_displacement_by_axis_at_298_K_Å": {"Ti": {"c": 0.083, "perpendicular to c": 0.082}}}, "measured": ["The measured heat capacity is 25 J/(K·mol of atoms), at 298 K (quoted by the CRC Handbook of Chemistry and Physics, 2000).", "The measured standard entropy is 30.7 J/(K·mol of atoms), at 298 K (quoted by the CRC Handbook of Chemistry and Physics, 2000).", "A measured heat capacity is at constant pressure, and so tends to lie above one at constant volume. It also includes any share of the spins and of the conduction electrons.", "A measured entropy includes any share of the spins and of the conduction electrons, and what expansion adds, which a value at a fixed volume leaves out.", "Measured: Debye temperature 420 K (α, calorimetric).", "Measured: Debye temperature 415 K (α, A3).", "Measured: Debye temperature 426 K (hexagonal, approximate).", "Measured: heat capacity 25 J/(mol K), or 25 J/(K·mol of atoms) (α (hcp), 298 K).", "Measured: heat capacity 24.8 J/(mol K) (α, 293 K).", "Measured: heat capacity 25 J/(K·mol of atoms) (α (hcp), 298 K).", "Measured: standard entropy 30.7 J/(mol K) (hexagonal, 298 K).", "Measured: standard entropy 30.6 J/(mol K) (298 K).", "Measured: standard entropy 7.24 cal/(mol K) (α, 298 K)."], "ground_state": {"method": "r²SCAN", "program": "dft", "energy_above_hull_meV_per_atom": 22, "magnetic_order": "none"}, "notes_on_the_results": {"notes": ["The zone's boundary is listed only where a wave doubles the cell. The softest mode there moves the atoms mostly perpendicular to c.", "The spectrum has no gap wider than 6 cm⁻¹.", "The remaining notes are on the crystal's structure and ground state.", "The crystal lies 22 meV per atom above another structure of this formula, one from the Materials Project in space group P6/mmm."]}, "run_times": {"this_property": ["r²SCAN single point (2 atoms, 9,216 k-points): 4 s on 4 vCPUs (AMD EPYC).", "r²SCAN single point, 15 runs: from 10 s (2 atoms, 9,216 k-points) to 2.7 min (8 atoms, 2,304 k-points) on 16 vCPUs, summing to 19 min.", "phonopy, phonon spectrum and thermal properties from given force constants (2 atoms): 2 s on 4 vCPUs (Intel Xeon).", "phonopy, phonon density of states from given force constants (2 atoms): 1 s on 4 vCPUs (Intel Xeon).", "phonopy, phonon dispersion from given force constants (2 atoms): 1 s on 4 vCPUs (Intel Xeon).", "Together these used 5.1 vCPU-hours."]}}